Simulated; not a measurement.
{"formula": "Ca3Ta2O8", "space_group": "C2/c", "property": "Seebeck coefficient against doping and temperature", "of": {"carriers": "electrons"}, "method": {"name": "Boltzmann equation at a constant relaxation time, on HSE06's bands with spin–orbit coupling, as our own script fitted them to its levels and r²SCAN's", "program": "The DFT code and BoltzTraP2 26.3.1", "known_error": "In our only tests with gaps over 1 eV in r²SCAN, on three oxides and TiCoSb, whose gaps reach 2.2 eV, it fell short of all 14 measured coefficients, typically by a third. Our checks add no k-points between the lines that a note describes, so a value can occasionally be off by several times what they show, above all where many bands cross near an edge, as in a supercell."}, "notes": ["Each mass is that of one parabolic band with as many electrons and the same conductivity or Seebeck coefficient.", "The values without an axis are for grains of all orientations side by side. In so low a symmetry the axes are the conductivity's principal ones, which are found anew at each doping and temperature.", "While one sign of carrier conducts, the coefficient depends on how the relaxation time changes with energy, and not on its length. The second set of values has scattering in proportion to the density of states, which in doped crystals missed measurements by more, nearly always falling short, and sometimes had the wrong sign.", "Doping only moves the Fermi level in the static crystal's bands, which is crude at 10²¹ per cm³. Phonon drag and polarons are left out, and whether the crystal can be so doped or so heated isn't calculated.", "The remaining notes are on the crystal's structure and ground state.", "In a wide-gap oxide of Ti, V, Nb, Ta, Mo or W, the gap in r²SCAN is typically 0 to 15% below the measured edge of absorption, by our tests."], "caution": "Some of these results are doubtful; see the notes after them.", "values": {"net_doping_per_cm3": [1e+18, 1e+19, 1e+20, 1e+21], "seebeck_coefficient_microvolt_per_K": {"300 K": [-734, -536, -339, -152], "600 K": [-800, -601, -403, -205], "900 K": [-833, -635, -436, -238]}, "seebeck_coefficient_with_scattering_by_density_of_states_microvolt_per_K": {"300 K": [-672, -474, -278, -104], "600 K": [-771, -573, -375, -186], "900 K": [-841, -642, -445, -254]}, "seebeck_coefficient_by_axis_microvolt_per_K": {"best conducting": {"300 K": [-754, -555, -358, -165], "600 K": [-811, -612, -414, -216], "900 K": [-849, -650, -452, -254]}, "second": {"300 K": [-711, -513, -316, -128], "600 K": [-778, -580, -381, -184], "900 K": [-808, -610, -411, -212]}, "third": {"300 K": [-742, -543, -347, -166], "600 K": [-809, -611, -412, -215], "900 K": [-833, -634, -436, -236]}}, "conductivity_over_relaxation_time_1e18_per_ohm_m_s": {"300 K": [0.0049, 0.049, 0.48, 4.1], "600 K": [0.003, 0.03, 0.3, 2.7], "900 K": [0.0022, 0.022, 0.22, 2.1]}, "conductivity_over_relaxation_time_by_axis_1e18_per_ohm_m_s": {"best conducting": {"300 K": [0.0062, 0.062, 0.61, 5.6], "600 K": [0.0043, 0.043, 0.42, 3.9], "900 K": [0.0033, 0.033, 0.33, 3.1]}, "second": {"300 K": [0.0059, 0.059, 0.57, 4.4], "600 K": [0.003, 0.03, 0.3, 2.6], "900 K": [0.002, 0.02, 0.2, 1.8]}, "third": {"300 K": [0.0026, 0.026, 0.26, 2.2], "600 K": [0.0018, 0.018, 0.18, 1.6], "900 K": [0.0013, 0.013, 0.13, 1.2]}}, "fermi_level_above_the_conduction_band_bottom_eV": {"300 K": [-0.16, -0.1, -0.04, 0.03], "600 K": [-0.39, -0.27, -0.15, -0.02], "900 K": [-0.62, -0.45, -0.27, -0.08]}, "conductivity_mass_in_electron_masses": {"300 K": [5.7, 5.7, 5.9, 6.9], "600 K": [9.3, 9.3, 9.4, 10], "900 K": [13, 13, 13, 14]}, "seebeck_mass_in_electron_masses": {"300 K": [6.5, 6.5, 6.5, 6.2], "600 K": [5.3, 5.3, 5.3, 5.0], "900 K": [4.6, 4.6, 4.6, 4.4]}, "highest_power_factor_over_relaxation_time_1e10_W_per_m_K2_s": {"300 K": 9.7, "600 K": 12, "900 K": 12}, "doping_at_that_power_factor_per_cm3": {"300 K": 7e+20, "600 K": 1e+21, "900 K": 1e+21}, "seebeck_coefficient_at_that_power_factor_microvolt_per_K": {"300 K": -179, "600 K": -205, "900 K": -238}, "gap_of_these_bands_eV": 5.84}, "structure": {"cell": {"a": 9.974, "b": 8.774, "c": 9.088, "beta": 113.41}, "sites": [["Ca", "4e", 0, 0.2223, 0.25], ["Ca", "8f", 0.1695, 0.0663, 0.0018], ["Ta", "8f", 0.0764, 0.3576, 0.6214], ["O", "8f", 0.023, 0.4199, 0.1122], ["O", "8f", 0.0602, 0.1583, 0.5293], ["O", "8f", 0.1228, 0.3117, 0.8566], ["O", "8f", 0.2227, 0.0955, 0.3169]], "relaxed_in": "r²SCAN", "starting_structure": "a calculated one from the Alexandria database"}, "ground_state": {"method": "r²SCAN", "program": "dft", "energy_above_hull_meV_per_atom": 58, "magnetic_order": "none"}, "notes_on_the_results": {"notes": ["The electrons are so heavy that they may hop rather than move in bands, which the calculation assumes.", "The bands are r²SCAN's, corrected by a fit to HSE06's own levels at 36 k-points. Near the edges the fit misses a point that is left out of it by about 3 meV, on average.", "The bands have a gap of 5.84 eV, against a gap of 4.68 eV in r²SCAN with spin–orbit coupling.", "Within 0.3 eV of their bottom, the conduction bands have minima at the zone-boundary point k = (0.5, 0.5, 0) (2 valleys), at the zone-boundary point k = (0, 0, 0.5) (one valley, 0.08 eV higher), at the zone-boundary point k = (0.5, 0.5, 0) (2 valleys, 0.10 eV higher), at a point near k = (0, 0.4, 0) (2 valleys, 0.18 eV higher) and further off at other points. Here k is in the reciprocal axes of the conventional cell. Valleys with a barrier of under 15 meV between them count as one. Where two bands cross, the interpolation can make the crossing look like a valley.", "The sums count the calculated bands' states within 1.2 eV of the band edges, with BoltzTraP2's limit on the Fermi function's argument (fd._FD_XMAX) set to 60. For the second set, our script finds the mean squared velocity at each energy in bins of 0.005 meV, on up to eight randomly shifted k-meshes.", "BoltzTraP2 interpolated the bands from 1,098 k-points that symmetry leaves distinct, and misses further points near the edges by about 1 meV. The crystal's lattice planes lie up to 8.3 Å apart, so each k-point near a band edge was put on a line of 16 across the zone, at right angles to those planes. As a check, the sums were repeated with lines of half as many, and with a Fourier series that is smoother from one line to the next, each time with other random shifts. That changes the given tables of Seebeck coefficients and conductivities by 4% or less, with a coefficient's size taken as at least 86 μV/K and at most 500.", "The highest power factor is sought among the dopings of 10¹⁷ to 10²¹ per cm³ that give the coefficient the carriers' own sign, and leave the Fermi level within 0.5 eV of the gap. At 600 and 900 K it is still rising at one of those limits.", "The remaining notes are on the crystal's structure and ground state.", "Another structure of this formula, one from the Materials Project in space group I4_1/a, lies 33 meV per atom below the crystal."]}, "run_times": {"this_property": ["r²SCAN+SOC single point with band energies, 5 runs (26 atoms, 32 k-points): from 16 s (bands at 4 k-points) to 2.5 min (bands at 66 k-points) on 16 vCPUs, summing to 6.4 min.", "Gaussian-process model of a hybrid's correction to the bands, 3 runs: 2 to 3 s each on 4 vCPUs (Intel Xeon), summing to 7 s.", "HSE06+SOC single point with band energies, 4 runs (26 atoms, 12 k-points, light settings): from 61 s (bands at 6 k-points) to 77 s (bands at 9 k-points) on 32 vCPUs (AMD EPYC), summing to 4.7 min.", "r²SCAN+SOC single point with band energies, 14 runs (26 atoms, 32 k-points): from 94 s to 5.3 min (both of those: bands at 70 k-points) on 16 vCPUs (Intel Xeon), summing to 43 min.", "BoltzTraP2, band interpolation and Boltzmann transport, 3 runs (26 atoms, 27 bands): from 70 s (554 irreducible k-points) to 77 s (1,098 irreducible k-points) on 4 vCPUs (Intel Xeon), summing to 3.6 min.", "BoltzTraP2, band interpolation and search for valleys (26 atoms, 27 bands, 134 irreducible k-points): 5 s on 4 vCPUs (Intel Xeon).", "Together these used 16 vCPU-hours."]}}